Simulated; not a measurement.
{"material": "amorphous Ga₅₀Sn₅₀ oxide", "family": "amorphous oxide semiconductors", "design": {"base": "Ga", "second": "Sn", "second_percent": 50, "third": null, "third_percent": 0, "fourth": null, "fourth_percent": 0}, "nominal_atomic_percent": {"Ga": 18.18, "O": 63.64, "Sn": 18.18}, "method": "The learned potential PET-MAD-S 1.6 cooled 6 melts of about 99 atoms (starting temperature 3400 to 3800 K) at 75 to 230 K/ps, with its pressure corrected to DFT's, to 45% of their starting temperature, and then to 300 K in a few ps. r²SCAN+rVV10 then relaxed each glass's atoms and volume at 0 K. Springs kept the hot anions from pairing. So fast a quench leaves more disorder than a real glass has, and the composition may really crystallise or unmix. VASP then calculated the cells in r²SCAN+rVV10 at one k-point, without spin. A cell counts as relaxed if no force is over 0.15 eV/Å. A learned potential proposes how the ions follow a strain or a field, and directions in which it slides are pinned. That can leave one cell's modulus a fifth too high. The moduli are Voigt's averages, an upper bound. Neighbours are counted within 1.32 times the cation's usual distance to its three nearest anions, and their means are over the cations. The mean bond length averages each kind of bond's median. The formation energy is from the elements' crystals and molecules, whose runs had their own cutoff and k-meshes, with no correction. The electrons' responses are plain r²SCAN's. ε∞ is from our DFT code, by perturbation theory on a 3×3×3 mesh, with the cells as VASP had relaxed them. The ions' part of κ is VASP's, with Born charges from a finite field at one k-point. The spectrum is VASP's, of independent electrons on a 3×3×3 mesh, with the empty bands raised by HSE06's shift. Tauc's line is fitted where α is 30,000 to 200,000 per cm, and no gap is given where it ends well below the cells' lowest transitions. The index is at 633 nm, from our DFT code's ε∞, with that spectrum's dispersion.", "check_against_measurements": {"summary": "Against measurements on dense films and bulk glasses of oxides and oxynitrides, this method's mean error, and its root-mean-square error in a change, were: density 1% low and 5% (45 cases); Young's modulus 18% low and 21% (29 cases); index 1% high and 3% (34 cases); dielectric constant κ 3% low and 37% (76 cases); Tauc gap 13% low and 23% (31 cases, and 1 with no value). Over amorphous materials of all sorts, they were 1% high and 2% for 50 bond lengths, and 1% high and 13% for 53 coordination numbers. No formation energy or thermal conductivity was compared. Those cases had ε∞ from VASP's finite field at one k-point, so the index and κ with our DFT code's ε∞ haven't been compared with measurements.", "properties": {"density": {"bar": "met", "least_change_taken_as_resolved": "12%"}, "Young's modulus": {"bar": "missed, with an error in a change of 21% (23% among films), against a bar of 11% and 64% for predicting no change", "least_change_taken_as_resolved": "26%"}, "refractive index": {"bar": "missed, with an error in a change of 4.1% among films, against a bar of 3.5% and 19% for predicting no change", "least_change_taken_as_resolved": "7%"}, "dielectric constant κ": {"bar": "missed, with an error in a change of 37% (45% among films), against a bar of 15% and 90% for predicting no change", "least_change_taken_as_resolved": "57%"}, "mean bond length": {"bar": "missed, with an error in a change of 2.7% among films, against a bar of 2% and 22% for predicting no change", "least_change_taken_as_resolved": "4%"}, "mean coordination number": {"bar": "missed, with an error in a change of 13% (15% among films), against a bar of 10% and 69% for predicting no change", "least_change_taken_as_resolved": "17%"}}}, "density_g_per_cm3": {"mean": 6.061, "standard_error": 0.051, "cells": 6}, "youngs_modulus_gpa": {"mean": 132.899, "standard_error": 3.23, "cells": 6}, "refractive_index": {"mean": 2.051, "standard_error": 0.011, "cells": 4}, "static_dielectric_constant": {"mean": 13.076, "standard_error": 0.423, "cells": 4}, "tauc_gap_ev": {"mean": 2.583, "standard_error": 0.046, "cells": 4}, "mean_coordination": {"mean": 5.343, "standard_error": 0.062, "cells": 6}, "mean_bond_length_angstrom": {"mean": 1.997, "standard_error": 0.004, "cells": 6}, "formation_energy_ev_per_atom": {"mean": -1.855, "standard_error": 0.005, "cells": 6}, "reuss_lower_bound_on_youngs_modulus_gpa": 124.282, "neighbours": {"Ga": {"O": {"number": 4.833, "median_distance_angstrom": 1.913}}, "O": {"Ga": {"number": 1.381, "median_distance_angstrom": 1.913}, "Sn": {"number": 1.672, "median_distance_angstrom": 2.067}}, "Sn": {"O": {"number": 5.852, "median_distance_angstrom": 2.067}}}, "spectrum": {"note": "Near and below the gap it includes the defect states that so fast a quench leaves.", "photon_energy_ev": [1.6, 2.1, 2.6, 3.1, 3.6, 4.1, 4.6, 5.1, 5.6], "epsilon_2": [0.0, 0.001, 0.018, 0.136, 0.384, 0.679, 1.007, 1.212, 1.459]}, "notes_on_the_results": {"remarks": ["1 of the 6 melts showed Bragg peaks at first, and ended amorphous only when cooled again, faster.", "HSE06's highest filled and lowest empty levels at Γ, which may be a defect's, lie 2.66, 2.21, 2.32, 2.39 eV apart in the cells. It puts the six levels on each side of the gap 1.16 eV further apart, on average, than r²SCAN does.", "Tauc's line is fitted to the cells' mean r²SCAN spectrum of independent electrons, raised by that much, where α is 30,000 to 200,000 cm⁻¹. α first reaches 10,000 cm⁻¹ at 3.10 eV and 100,000 cm⁻¹ at 4.60 eV.", "The cells' own indices are 2.065, 2.057, 2.020, 2.063, and those cells' mean density is 6.042 g/cm³."]}, "run_times": ["r²SCAN response to a field in our DFT code, 4 runs (99 atoms): 26 to 29 s each on one H100."]}